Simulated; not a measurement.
{"formula": "La3Sb2Te", "space_group": "Immm", "property": "optical response and colour of a metal", "method": {"name": "r²SCAN+rVV10", "program": "dft", "known_error": "In our tests on 21 metals, its reflectance near 633 nm missed the measured one by 4 percentage points in the median, but by 19 to 28 in copper, TiN and AuAl₂, and in an earlier test by 38 in VN."}, "notes": ["The spectrum is that of independent particles, without local fields or spin–orbit coupling. The free electrons' damping isn't calculated, but taken as 0.1 eV. The transitions between bands are smeared by 0.1 eV, and their lifetimes, which would smooth peaks and dips, are left out.", "A reflectance is a flat surface's at normal incidence, and the colour is that of its mirror reflection in daylight. They and ε are means over polarisations. The film is free-standing and has that mean ε, and the sunlight is AM1.5G. The sphere is far smaller than the wavelength, and a value for a range is a mean over photon energy.", "r²SCAN+rVV10 misplaces the f levels of La, so the transitions from or to them are unreliable.", "The lowest plasmon is taken as the first energy at which ε₁ rises through zero with an ε₂ under 2, or under 5 if that zero is sharp. The strongest peak of energy loss can lie far higher."], "structure": {"cell": {"a": 4.603, "b": 6.502, "c": 13.808}, "sites": [["La", "2a", 0, 0, 0], ["La", "4i", 0, 0, 0.3288], ["Sb", "4j", 0.5, 0, 0.1654], ["Te", "2d", 0.5, 0, 0.5]], "relaxed_in": "r²SCAN+rVV10", "starting_structure": "a calculated one from the Alexandria database"}, "values": {"unscreened_plasma_energy_of_free_electrons_eV": 3.42, "least_unscreened_plasma_energy_over_polarisations_eV": 3.36, "polarisation_of_plasmon_and_onset": "none, as they are those of the mean ε", "lowest_plasmon_eV": 1.03, "interband_onset_eV": null, "width_of_clear_window_above_plasmon_eV": 0.39, "reflectance_percent": {"450 nm": 35, "550 nm": 34, "633 nm": 33, "650 nm": 33}, "permittivity_at_633_nm": {"ε1": 10, "ε2": 7.3}, "interband_ε2": {"0.5 eV": 0.49, "0.75 eV": 0.15, "1 eV": 0.1, "1.25 eV": 0.11, "1.5 eV": 2.3, "2 eV": 7.4, "3 eV": 9.9, "5 eV": 8.8}, "colour_CIELAB": {"L*": 65, "a*": -1, "b*": -1, "C*": 1}, "sunlight_absorbed_by_an_opaque_piece_percent": 64, "daylight_through_a_10_nm_film_percent": 43, "width_of_hyperbolic_range_eV": 0.0, "absorption_of_a_small_sphere_in_water_um2_per_um3": {"400 to 700 nm": 11, "700 to 1350 nm": 6.2}, "mean_interband_ε2_from_800_to_2500_nm": 0.44}, "ground_state": {"method": "r²SCAN+rVV10", "program": "dft", "energy_above_hull_meV_per_atom": 0, "magnetic_order": "none"}, "notes_on_the_results": {"notes": ["The free electrons' plasma energy is 3.42 eV (3.4 along a, 3.5 along b and 3.4 along c). With the transitions between bands, the lowest plasmon lies at 1.03 eV, where the mean ε₁ rises through zero and ε₂, with the free electrons' part, is 1.2. By axis, the lowest plasmons are: 1.02 eV along a, 1.02 eV along b and 1.03 eV along c.", "Up to 8 eV, the mean ε₂ of the transitions between bands has local peaks of 10 at 3.6 eV and 9.7 at 5.4 eV. It is already over 1 at 0.3 eV, the lowest energy that is looked at, so no onset is given. But it falls under 1 higher up. Counting only energies below 5 eV, it stays there longest from 0.41 eV, and that stretch ends at 1.42 eV. It stays under 1 from the plasmon up to 1.42 eV, which is a clear window of 0.39 eV.", "Between 0.5 and 5 eV, a small sphere of it in water absorbs with its most prominent peak at 0.91 eV, where its cross-section for each volume is 59 μm² per μm³ and ε is −3.4 + 1.6i. The sphere's plasmon needs ε₁ near −3.5 and a small ε₂.", "From 5.34 eV to 5.50 eV, ε₁ is negative for one polarisation and positive for another. But to count as hyperbolic it has to be larger in size than ε₂ in both, and no such range is 0.05 eV wide. Within that stretch it comes nearest at 5.44 eV, where ε is 0.86 + 10i along a, −0.72 + 8.8i along b and −0.01 + 9.4i along c."]}, "run_times": {"this_property": ["r²SCAN+rVV10 single point with independent-particle optics (6 atoms, 320 k-points, 160-point k-mesh for the optics, 134 bands, k·p interpolation between the k-points): 2.5 min on 4 vCPUs (AMD EPYC)."]}}